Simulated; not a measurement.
{"material": "amorphous As₅₀S₅₀", "family": "infrared chalcogenide glasses", "design": {"base": "As", "second": "S", "second_percent": 50, "third": null, "third_percent": 0, "fourth": null, "fourth_percent": 0}, "nominal_atomic_percent": {"As": 50.0, "S": 50.0}, "method": "One cell of this glass, which learned potentials quenched from the melt and DFT then relaxed. One cell's values scatter about the glass's. The melts were cooled under a load, which was chosen to bring six trial glasses near their measured densities. So fast a quench leaves more disorder than a real glass has, and the composition may really crystallise or unmix. VASP then calculated the cells in r²SCAN+rVV10 at one k-point, without spin. A cell counts as relaxed if no force is over 0.15 eV/Å. A learned potential proposes how the ions follow a strain or a field, and directions in which it slides are pinned. That can leave one cell's modulus a fifth too high. The moduli are Voigt's averages, an upper bound. Neighbours are counted within 0.4 Å of the sum of their covalent radii but not across four-membered rings, and their means are over the atoms. The mean bond length averages each kind of bond's median. The formation energy is from the elements' crystals and molecules, whose runs had their own cutoff and k-meshes, with no correction. The electrons' responses are plain r²SCAN's. The spectrum is of independent electrons on a finer mesh, with the empty bands raised by HSE06's shift. Tauc's line is fitted where α is 100,000 to 400,000 per cm. The index is at 1550 nm, from that spectrum alone. The index leaves out the defects' absorption, below the Tauc gap or under 0.25 eV in r²SCAN. A nearly gapless cell's index can be a fifth from the others'.", "check_against_measurements": {"summary": "Against measurements on chalcogenide films and glasses, this method's mean error, and its root-mean-square error in a change, were: density 3% low and 4% (32 cases, and 1 with no value); Young's modulus 14% low and 20% (32 cases); index 7% high and 11% (18 cases); dielectric constant κ 4% high and 24% (8 cases, and 2 with no value); Tauc gap 22% low and 29% (27 cases). Over amorphous materials of all sorts, they were 1% high and 2% for 50 bond lengths, and 1% high and 13% for 53 coordination numbers. Between like materials the Tauc gap did no better than predicting no change. There were too few cases to judge dielectric constant κ. No formation energy or thermal conductivity was compared.", "properties": {"density": {"bar": "met", "least_change_taken_as_resolved": "10%"}, "Young's modulus": {"bar": "missed, with an error in a change of 20%, against a bar of 13% and 44% for predicting no change", "least_change_taken_as_resolved": "22%"}, "refractive index": {"bar": "missed, with an error in a change of 11%, against a bar of 3.5% and 22% for predicting no change", "least_change_taken_as_resolved": "13%"}, "mean bond length": {"bar": "missed, with an error in a change of 2.7% among films, against a bar of 2% and 22% for predicting no change", "least_change_taken_as_resolved": "4%"}, "mean coordination number": {"bar": "missed, with an error in a change of 13% (15% among films), against a bar of 10% and 69% for predicting no change", "least_change_taken_as_resolved": "17%"}}, "failed": {"Tauc gap, between like materials": "an error in a change of 29%, against a bar of 9% and 24% for predicting no change"}}, "atoms_in_the_cell": {"As": 50, "S": 50}, "density_g_per_cm3": 3.407, "youngs_modulus_gpa": 16.278, "mean_coordination": 2.5, "mean_bond_length_angstrom": 2.323, "formation_energy_ev_per_atom": -0.028, "static_dielectric_constant": 8.568, "refractive_index": 2.63, "tauc_gap_ev": 1.731, "bulk_modulus_gpa": 13.498, "shear_modulus_gpa": 6.266, "electronic_dielectric_constant": 6.605, "hse06_gap_between_levels_at_gamma_ev": 1.728, "failures": [], "structure_from_the_learned_potential": {"cubic_cell_side_angstrom": 13.871, "positions_angstrom": {"As": [[5.458, 3.529, 9.963], [4.79, 1.071, 5.26], [3.445, 10.511, 5.074], [6.195, 9.549, 3.199], [6.081, 2.271, 0.526], [10.82, 10.599, 11.497], [5.169, 7.237, 2.842], [6.628, 0.441, 3.585], [6.475, 6.544, 10.512], [9.027, 8.269, 1.568], [4.622, 7.037, 5.267], [11.001, 12.961, 1.193], [9.981, 6.855, 5.422], [3.03, 10.103, 0.325], [1.959, 11.18, 12.228], [9.196, 11.625, 9.892], [0.039, 12.312, 13.286], [12.784, 0.105, 2.782], [0.854, 7.728, 12.882], [3.115, 5.235, 8.038], [10.793, 11.519, 4.139], [1.997, 9.823, 6.977], [2.932, 3.322, 13.467], [5.224, 10.082, 12.92], [6.911, 0.385, 11.572], [9.55, 7.676, 9.954], [11.766, 4.279, 4.082], [6.74, 1.749, 6.682], [8.734, 9.478, 12.465], [6.686, 5.558, 5.318], [11.43, 2.67, 0.624], [1.961, 13.555, 6.778], [12.028, 1.966, 11.489], [2.062, 13.436, 1.992], [10.215, 2.498, 8.331], [12.66, 2.517, 5.771], [7.854, 9.529, 10.146], [12.273, 7.877, 1.639], [13.77, 0.19, 8.119], [1.045, 7.43, 9.319], [12.182, 9.004, 7.039], [11.127, 4.314, 11.376], [2.034, 2.899, 3.983], [1.6, 5.577, 1.433], [1.118, 8.096, 5.332], [4.558, 0.351, 8.908], [0.49, 11.614, 6.215], [1.003, 0.385, 10.34], [5.53, 9.304, 5.601], [4.281, 7.37, 11.432]], "S": [[6.222, 4.671, 11.799], [3.326, 12.433, 8.218], [3.339, 7.362, 8.881], [4.898, 13.325, 10.963], [0.533, 9.561, 11.555], [9.961, 3.991, 13.328], [6.625, 13.782, 8.057], [3.913, 2.018, 1.196], [11.416, 6.904, 7.252], [3.613, 5.347, 0.382], [9.491, 4.016, 9.818], [11.447, 8.898, 10.184], [4.38, 9.57, 10.869], [0.997, 3.055, 6.026], [9.288, 7.318, 12.2], [2.281, 9.133, 3.66], [10.858, 9.618, 1.238], [1.218, 0.287, 13.863], [0.854, 5.544, 8.064], [13.223, 13.005, 11.257], [9.364, 12.556, 2.707], [9.854, 4.602, 5.245], [11.853, 13.446, 4.721], [5.746, 7.924, 13.275], [0.914, 3.568, 0.621], [1.809, 5.137, 3.63], [6.104, 5.247, 8.628], [7.057, 2.375, 2.528], [12.899, 8.92, 4.847], [12.607, 7.074, 13.408], [0.204, 2.484, 10.73], [10.643, 2.787, 2.783], [10.044, 0.925, 0.296], [8.38, 9.096, 3.575], [8.342, 12.51, 11.821], [13.27, 11.859, 8.193], [0.823, 6.198, 11.21], [0.316, 12.14, 2.626], [12.144, 3.539, 7.728], [9.966, 9.667, 6.738], [10.489, 6.564, 2.108], [10.929, 0.938, 9.797], [6.489, 0.105, 13.785], [7.997, 6.998, 6.503], [4.149, 3.177, 4.816], [8.187, 0.872, 5.187], [3.666, 11.933, 1.506], [7.008, 5.936, 3.083], [3.231, 3.944, 9.943], [9.746, 11.612, 6.166]]}}, "structure_relaxed_by_dft": {"cubic_cell_side_angstrom": 13.763, "positions_angstrom": {"As": [[5.468, 3.44, 9.872], [4.754, 0.84, 5.232], [3.343, 10.492, 4.861], [6.131, 9.53, 2.975], [5.98, 2.268, 0.594], [10.781, 10.553, 11.505], [4.973, 7.235, 2.712], [6.619, 0.437, 3.508], [6.473, 6.444, 10.3], [9.052, 8.194, 1.464], [4.505, 7.061, 5.165], [10.923, 12.867, 1.169], [9.905, 6.825, 5.406], [2.893, 9.997, 0.323], [2.0, 11.126, 12.062], [9.254, 11.705, 9.88], [0.032, 12.102, 13.206], [12.647, 0.006, 2.888], [0.92, 7.66, 12.658], [3.134, 5.117, 7.92], [10.448, 11.364, 4.102], [2.001, 9.723, 6.826], [2.95, 3.183, 13.396], [5.138, 9.919, 12.828], [6.932, 0.437, 11.608], [9.46, 7.778, 9.798], [11.685, 4.253, 4.049], [6.668, 1.536, 6.697], [8.611, 9.514, 12.353], [6.551, 5.558, 5.132], [11.37, 2.74, 0.613], [2.057, 13.4, 6.875], [11.965, 2.147, 11.418], [1.91, 13.219, 2.134], [10.074, 2.582, 8.297], [12.48, 2.49, 5.754], [7.808, 9.673, 9.979], [12.329, 7.902, 1.63], [13.715, 0.169, 8.15], [1.042, 7.353, 9.095], [12.058, 8.996, 6.995], [11.039, 4.491, 11.295], [2.043, 2.805, 3.997], [1.854, 5.582, 1.473], [1.004, 8.048, 5.171], [4.618, 0.189, 8.958], [0.487, 11.552, 6.22], [0.982, 0.436, 10.398], [5.474, 9.339, 5.39], [4.293, 7.192, 11.288]], "S": [[6.268, 4.63, 11.673], [3.324, 12.193, 8.349], [3.343, 7.273, 8.727], [4.964, 13.175, 11.058], [0.551, 9.512, 11.378], [9.864, 4.061, 13.247], [6.658, 13.465, 8.08], [3.848, 1.856, 1.281], [11.37, 6.867, 7.219], [3.815, 5.141, 0.423], [9.391, 4.146, 9.742], [11.39, 8.932, 10.092], [4.298, 9.421, 10.77], [0.972, 2.865, 6.031], [9.177, 7.353, 12.021], [2.202, 9.03, 3.489], [10.86, 9.58, 1.126], [0.973, 0.264, 0.199], [0.874, 5.47, 7.833], [13.018, 13.041, 11.309], [9.184, 12.496, 2.572], [9.752, 4.574, 5.184], [11.586, 13.236, 4.756], [5.705, 7.778, 13.152], [0.96, 3.68, 0.593], [1.939, 5.06, 3.683], [6.106, 5.076, 8.442], [6.966, 2.463, 2.593], [12.694, 8.983, 4.773], [12.62, 6.983, 13.327], [0.247, 2.588, 10.593], [10.623, 2.703, 2.774], [10.059, 0.957, 0.199], [8.281, 9.006, 3.452], [8.442, 12.519, 11.849], [13.223, 11.718, 8.273], [0.756, 6.14, 10.977], [0.2, 11.855, 2.71], [12.01, 3.587, 7.667], [9.811, 9.546, 6.73], [10.557, 6.593, 2.175], [10.8, 1.076, 9.803], [6.578, 0.146, 0.06], [7.826, 7.024, 6.332], [4.104, 2.975, 4.946], [8.14, 0.718, 5.169], [3.569, 11.85, 1.447], [6.812, 5.935, 2.881], [3.226, 3.874, 9.852], [9.393, 11.449, 6.15]]}}, "run_times": ["melt and quench on a learned NEP in LAMMPS, and an anneal on PET-MAD-S 1.6, 6 runs (100 atoms): 1,675 to 1,736 s each on 4 vCPUs (AMD EPYC).", "r²SCAN+rVV10 relaxation in VASP, 6 runs (100 atoms): 308 to 1,098 s each on 16 vCPUs (AMD EPYC, Intel Xeon).", "r²SCAN response to a field in VASP, 3 runs (100 atoms): 1,022 to 1,835 s each on 16 vCPUs (AMD EPYC, Intel Xeon).", "r²SCAN+rVV10 force constants in VASP, 3 runs (100 atoms): 373 to 433 s each on 16 vCPUs (AMD EPYC).", "r²SCAN+rVV10 elastic constants in VASP, 6 runs (100 atoms): 859 to 1,997 s each on 16 vCPUs (AMD EPYC, Intel Xeon).", "HSE06 levels in VASP, 4 runs (100 atoms): 149 to 229 s each on 16 vCPUs (AMD EPYC).", "r²SCAN optical spectrum in VASP, 4 runs (100 atoms): 409 to 986 s each on 16 vCPUs (AMD EPYC, Intel Xeon).", "r²SCAN response to a field in VASP, with no result: 3,885 s on 16 vCPUs (Intel Xeon)."]}